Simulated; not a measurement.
{"formula": "NaBaCeCl6", "space_group": "P-31c", "property": "magnetic ground state among collinear orders", "method": {"name": "r²SCAN+U (U = 1 eV on Ce)", "program": "dft", "known_error": "On oxides and halides of Ce and uranium we have tested it on only two measured magnets, which are too few to give its error."}, "notes": ["The moments are spins alone, and a site's is that within a sphere whose radius is about 0.4 of its atom's shortest bond.", "In our tests on UO₂, CeO₂ and CeF₃, the gap in r²SCAN+U was about 1 to 3 eV too narrow (against the measured gaps in Chen and Kaltsoyannis, J. Phys. Chem. C 126, 11426, 2022; Lukens et al., Chemical Science, 2023; and Itoh et al., Journal of Luminescence, 2009)."], "caution": "Some of these results are doubtful; see the notes after them.", "structure": {"cell": {"a": 7.149, "c": 13.286}, "sites": [["Na", "2c", "1/3", "2/3", 0.25], ["Ba", "2b", 0, 0, 0], ["Ce", "2d", "2/3", "1/3", 0.25], ["Cl", "12i", 0.0026, 0.356, 0.6332]], "relaxed_in": "r²SCAN+U (U = 1 eV on Ce)", "starting_structure": "a calculated one from the Alexandria database"}, "values": {"magnetic_order": "ferromagnetic", "kind_of_order_is_decided_in_this_method": false, "net_moment_μB_per_formula_unit": 1.0, "magnetisation_T": 0.04, "site_moments_μB": {"Ce": 0.99}}, "ground_state": {"method": "r²SCAN+U", "program": "dft", "energy_above_hull_meV_per_atom": 55}, "notes_on_the_results": {"notes": ["The magnetic order is undecided, since the lowest states are too close to rank with confidence. One of them has opposed spins and no net moment, and the values are for another. The spins lie 7.1 Å or more apart and hardly couple, so they would be paramagnetic at all but the lowest temperatures.", "This is the lowest state found from seven collinear starts. With the full k-points, and relaxed only where that promised a gain, the best other state, in which the share of Ce–Ce pairs that are opposed is none at 7.15 Å and all at 7.82 Å, lies within 0.1 meV per Ce of it.", "The electrons with a U may settle in several states, and this is the lowest that a search found in this cell. The moment on Ce is the spin alone, without the orbital moment, which opposes the spin and is usually larger. A run that starts from free atoms' orbitals, with high parallel spins, ends instead in another insulating state. That lies 25 meV per atom above the lowest state that a search of the orbitals finds, with both on a starting guess that a learned potential had relaxed and DFT hadn't."]}}